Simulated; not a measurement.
{"material": "amorphous SiO₂/largely crystalline HfO₂ with an oxide layer of 75% P and 25% Ba", "family": "dipole layers between amorphous silica and largely crystalline hafnia", "design": {"dopant": "P", "codopant": "Ba", "share": 25}, "added_cations_1e14_per_cm2": {"Ba": 1.81, "P": 5.44}, "method": "Learned potentials made this structure. NEP89 quenched the two films, and PET-MAD relaxed them, and then, with every mass set to 25 u, melted the middle of the stack at 5000 K, held it at 3200 K for 4.5 ps, cooled it to 1400 K in 9 ps and then to 100 K, and relaxed it. r²SCAN at 500 eV (PAW, Γ point, dipole correction) then relaxed it for up to 12 steps, towards 0.12 eV/Å. Atoms tagged 0 stayed where the potentials put them, and those tagged 2 moved as one body. The undoped stacks' and crystalline oxides' values were calculated beforehand in the DFT code, with the same PAW files. A threshold shift is the vacuum step of a blank, which is the same stack with a layer of HfO₂, less this stack's. In trials with P alone, no chain of bonds joined the silica to the hafnia in 3 of 16 cells. The shift of such a cell is that of two separate faces with the oxide between them, and not of a bonded gate stack.", "check_against_measurements": "This method missed its check: for six elements, differences between mean shifts were 0.32 V off, where 0.25 was allowed and predicting no change gives 0.44. That supports a large change's direction, and not its size. The other quantities are unchecked. No measured shift was compared for Ba. No measured shift was compared for P.", "limits": "There is no silicon channel, gate metal or fixed charge, and the layer was put at the interface by hand. The potentials have no explicit long-range electrostatics. PET-MAD's energies favour large dipoles more than r²SCAN's do, so it probably exaggerates differences between layers. The slab's free faces can set its gap. The melt's height is fixed by an assumed volume for each oxide, which the added thickness mostly repeats.", "note": "This is one small glass. Its step scatters from glass to glass by 0.6 to 1.2 V, depending on the layer, so only the mean of many is a prediction. A state's shares are as the DFT code divides it among the atoms, and another division would give other shares.", "zero_of_the_shifts": "The blank only adds HfO₂ to HfO₂, which should shift nothing, yet its vacuum step lies 0.26 ± 0.05 V from that of the stack with no layer, for an unknown cause. So the zero of these shifts is unsure by about that much, and those from the blank were mostly more negative than the measured ones.", "threshold_shift_of_all_cells_V": {"mean": -0.817, "standard_error": 0.097, "cells": 127, "mean_from_the_stack_with_no_layer": -0.553}, "r2SCAN": {"vacuum_step_hafnia_less_silica_eV": -0.762, "slab_gap_eV": 4.591, "highest_filled_state_shares": {"Si": 0.0, "O": 0.95, "Hf": 0.05, "Ba": 0.0, "P": 0.0}, "lowest_empty_state_shares": {"Si": 0.0, "O": 0.41, "Hf": 0.59, "Ba": 0.0, "P": 0.0}, "threshold_shift_V": -1.543, "largest_force_left_eV_per_angstrom": 0.047, "dopants": {"Ba": {"effective_coordination_number": 3.88, "oxygen_bond_angstrom": 2.607, "share_of_its_oxygens_on_Si": 0.12, "share_of_its_oxygens_on_Hf": 0.38}, "P": {"effective_coordination_number": 3.85, "oxygen_bond_angstrom": 1.535, "share_of_its_oxygens_on_Si": 0.36, "share_of_its_oxygens_on_Hf": 0.32}}, "Si_O_Si_bridges": 44, "oxygens_on_one_Si": 9, "O_O_bonds": 0}, "structure_from_the_learned_potentials": {"cell_angstrom": [10.5, 10.5, 30.0], "elements": "Si O Si Si Si O O Si O O Si O O O O O Si O Si O O O O Si O Si Si O O O O Si O O O Si Si Si O O O Si Si Si Si O Si O O O O O O Si O O Si O O O O O O O O O Si O O Si O O Hf Hf O O O O Hf O Hf O O O O O O O Hf O O O O Hf Hf O O O Hf Hf O O Hf Hf O O O Hf O O O O O O O Hf Hf O Hf O O O O O O O O Hf O Hf O Hf Hf O O Hf O Hf O Hf O Hf Hf O O O Ba P O P O O O O O O P O O P Ba O O O P O O O P", "tags": "0001010000011000011101010110001101000011101101101010110000110100111010112122212111221112112122221221222122112211222122111122111212112112212211111111111111111111111111111", "positions_angstrom": [[4.517, 4.554, 6.131], [3.075, 4.313, 6.825], [4.161, 9.939, 6.149], [8.908, 7.38, 12.352], [8.043, 7.101, 6.214], [4.416, 0.541, 10.146], [4.951, 3.144, 5.475], [3.866, 0.668, 8.629], [1.1, 3.578, 8.491], [8.564, 9.489, 8.58], [5.426, 1.963, 6.492], [9.584, 10.472, 10.804], [1.04, 1.672, 11.367], [9.339, 2.092, 8.22], [1.422, 2.11, 6.384], [8.844, 5.83, 5.618], [1.598, 0.598, 6.965], [9.28, 8.609, 13.388], [4.678, 8.609, 12.851], [8.539, 8.074, 10.944], [9.036, 8.365, 6.276], [5.778, 6.182, 9.607], [6.899, 2.22, 7.057], [0.237, 5.3, 13.602], [2.257, 0.732, 8.443], [4.785, 6.827, 10.686], [8.373, 9.562, 10.192], [7.51, 6.721, 7.712], [4.508, 1.939, 7.846], [8.569, 0.456, 6.323], [1.656, 6.883, 10.907], [2.483, 8.276, 10.968], [5.689, 4.797, 7.238], [6.646, 4.51, 14.137], [2.621, 10.382, 5.929], [6.006, 6.187, 8.01], [9.541, 4.578, 6.333], [8.461, 1.982, 6.838], [1.881, 5.533, 13.189], [9.138, 4.934, 14.336], [3.783, 7.96, 10.026], [9.264, 9.726, 7.113], [5.67, 0.525, 11.234], [2.309, 5.558, 11.632], [1.624, 3.633, 6.938], [3.098, 8.48, 12.474], [0.579, 0.133, 11.362], [5.227, 0.574, 5.677], [5.949, 1.929, 11.874], [0.638, 4.596, 6.074], [1.842, 4.148, 11.003], [5.017, 7.252, 7.29], [1.566, 9.567, 10.636], [4.318, 7.718, 15.855], [9.304, 4.631, 7.967], [4.519, 5.859, 5.14], [5.155, 7.275, 5.663], [0.322, 10.137, 7.157], [0.57, 6.101, 15.135], [5.536, 7.604, 11.899], [6.736, 7.377, 5.279], [1.893, 2.4, 19.085], [4.384, 8.617, 5.242], [4.37, 9.854, 7.788], [10.108, 6.331, 12.447], [9.859, 3.482, 10.452], [0.597, 3.238, 11.498], [8.979, 3.137, 5.816], [4.843, 8.194, 14.414], [10.008, 3.449, 8.852], [5.169, 10.108, 12.549], [0.192, 3.712, 12.992], [3.689, 2.903, 23.339], [1.953, 6.434, 20.764], [8.932, 1.492, 22.854], [3.691, 1.531, 24.814], [1.942, 4.021, 23.037], [3.734, 0.108, 20.941], [0.19, 2.906, 23.335], [7.178, 2.603, 21.17], [5.421, 1.34, 20.68], [7.162, 7.179, 17.818], [5.438, 1.492, 22.853], [3.687, 6.79, 24.785], [3.633, 2.659, 21.105], [0.24, 7.9, 21.199], [7.03, 0.096, 20.417], [1.944, 9.277, 23.025], [5.434, 6.618, 20.716], [5.486, 2.711, 19.224], [7.19, 4.351, 24.858], [1.919, 4.95, 19.347], [3.686, 4.348, 24.86], [0.193, 8.161, 23.306], [5.438, 5.499, 24.423], [8.938, 4.018, 23.043], [1.882, 10.293, 19.19], [3.696, 9.587, 24.844], [8.943, 0.236, 24.431], [0.258, 9.071, 19.529], [5.438, 4.019, 23.048], [0.192, 4.351, 24.852], [7.192, 8.157, 23.31], [3.758, 3.996, 19.484], [0.189, 6.791, 24.777], [5.435, 6.746, 22.831], [8.947, 5.052, 19.221], [8.94, 6.468, 20.747], [5.447, 9.275, 23.028], [1.942, 6.75, 22.827], [0.543, 3.576, 17.485], [7.273, 7.898, 21.098], [7.187, 1.533, 24.815], [0.194, 9.588, 24.844], [0.192, 1.532, 24.805], [8.859, 1.176, 20.626], [3.694, 8.158, 23.307], [7.187, 6.791, 24.786], [7.126, 4.027, 19.448], [3.661, 7.908, 21.217], [8.838, 2.554, 19.157], [5.169, 0.789, 16.041], [8.934, 6.747, 22.828], [7.196, 9.588, 24.849], [7.524, 6.438, 15.513], [5.361, 5.234, 19.182], [9.13, 7.806, 19.249], [1.941, 5.499, 24.416], [7.144, 5.369, 20.954], [7.187, 2.904, 23.341], [0.133, 0.076, 20.975], [7.411, 8.898, 19.171], [8.939, 5.498, 24.418], [2.006, 7.797, 19.265], [0.585, 7.926, 16.93], [5.445, 0.236, 24.432], [1.946, 1.494, 22.852], [0.11, 3.955, 19.561], [8.942, 9.276, 23.026], [1.945, 0.237, 24.43], [5.204, 6.446, 16.401], [3.571, 9.121, 19.55], [1.898, 1.163, 20.738], [3.177, 3.526, 17.388], [0.16, 5.375, 21.058], [9.844, 10.228, 15.157], [9.345, 1.549, 16.769], [1.869, 2.733, 17.485], [6.746, 9.915, 17.429], [5.294, 10.338, 17.176], [1.063, 8.448, 14.492], [0.199, 2.606, 21.12], [0.602, 10.263, 12.973], [3.734, 5.408, 21.015], [6.942, 4.693, 17.242], [7.671, 6.573, 13.074], [1.196, 7.382, 15.714], [2.764, 7.2, 15.788], [1.666, 1.552, 16.602], [6.709, 6.137, 16.863], [5.021, 2.521, 14.041], [9.117, 10.296, 18.969], [4.676, 0.222, 18.544], [6.94, 10.206, 10.552], [10.407, 9.431, 14.065], [4.387, 8.988, 16.893], [5.394, 8.2, 19.382], [3.913, 5.648, 11.394], [7.729, 5.509, 14.234]]}, "structure_after_r2SCAN": {"cell_angstrom": [10.5, 10.5, 30.0], "elements": "Si O Si Si Si O O Si O O Si O O O O O Si O Si O O O O Si O Si Si O O O O Si O O O Si Si Si O O O Si Si Si Si O Si O O O O O O Si O O Si O O O O O O O O O Si O O Si O O Hf Hf O O O O Hf O Hf O O O O O O O Hf O O O O Hf Hf O O O Hf Hf O O Hf Hf O O O Hf O O O O O O O Hf Hf O Hf O O O O O O O O Hf O Hf O Hf Hf O O Hf O Hf O Hf O Hf Hf O O O Ba P O P O O O O O O P O O P Ba O O O P O O O P", "tags": "0001010000011000011101010110001101000011101101101010110000110100111010112122212111221112112122221221222122112211222122111122111212112112212211111111111111111111111111111", "positions_angstrom": [[4.517, 4.554, 6.131], [3.075, 4.313, 6.825], [4.161, 9.939, 6.149], [8.797, 7.397, 12.27], [8.043, 7.101, 6.214], [4.359, 0.55, 10.149], [4.951, 3.144, 5.475], [3.866, 0.668, 8.629], [1.1, 3.578, 8.491], [8.564, 9.489, 8.58], [5.426, 1.963, 6.492], [9.471, 10.59, 10.772], [0.991, 1.69, 11.398], [9.339, 2.092, 8.22], [1.422, 2.11, 6.384], [8.844, 5.83, 5.618], [1.598, 0.598, 6.965], [9.043, 8.621, 13.357], [4.586, 8.729, 12.749], [8.495, 8.132, 10.874], [9.036, 8.365, 6.276], [5.715, 6.209, 9.592], [6.899, 2.22, 7.057], [0.133, 5.349, 13.574], [2.257, 0.732, 8.443], [4.692, 6.897, 10.619], [8.31, 9.622, 10.17], [7.51, 6.721, 7.712], [4.508, 1.939, 7.846], [8.569, 0.456, 6.323], [1.561, 6.914, 10.877], [2.366, 8.322, 10.883], [5.689, 4.797, 7.238], [6.518, 4.47, 13.951], [2.621, 10.382, 5.929], [6.006, 6.187, 8.01], [9.541, 4.578, 6.333], [8.461, 1.982, 6.838], [1.789, 5.597, 13.169], [8.986, 4.97, 14.228], [3.647, 7.97, 9.923], [9.264, 9.726, 7.113], [5.637, 0.605, 11.206], [2.234, 5.614, 11.622], [1.624, 3.633, 6.938], [3.011, 8.622, 12.351], [0.464, 0.168, 11.338], [5.227, 0.574, 5.677], [5.897, 2.035, 11.778], [0.638, 4.596, 6.074], [1.813, 4.166, 11.028], [5.017, 7.252, 7.29], [1.404, 9.588, 10.569], [4.133, 7.804, 15.709], [9.304, 4.631, 7.967], [4.519, 5.859, 5.14], [5.155, 7.275, 5.663], [0.322, 10.137, 7.157], [0.433, 6.085, 15.109], [5.441, 7.743, 11.778], [6.736, 7.377, 5.279], [1.736, 2.61, 18.712], [4.384, 8.617, 5.242], [4.37, 9.854, 7.788], [10.041, 6.406, 12.424], [9.84, 3.503, 10.446], [0.557, 3.261, 11.51], [8.979, 3.137, 5.816], [4.697, 8.25, 14.281], [10.008, 3.449, 8.852], [5.127, 10.219, 12.525], [0.141, 3.746, 12.997], [3.554, 3.12, 22.988], [1.824, 6.65, 20.417], [8.797, 1.709, 22.502], [3.556, 1.747, 24.462], [1.807, 4.238, 22.685], [3.604, 0.327, 20.598], [0.055, 3.123, 22.983], [7.052, 2.819, 20.824], [5.279, 1.555, 20.34], [7.039, 7.338, 17.514], [5.302, 1.709, 22.502], [3.552, 7.007, 24.433], [3.482, 2.874, 20.742], [0.112, 8.115, 20.839], [6.89, 0.325, 20.059], [1.809, 9.494, 22.674], [5.3, 6.834, 20.376], [5.352, 2.927, 18.89], [7.054, 4.568, 24.506], [1.791, 5.173, 18.997], [3.551, 4.565, 24.508], [0.058, 8.378, 22.954], [5.302, 5.716, 24.071], [8.803, 4.235, 22.691], [1.753, 10.512, 18.844], [3.56, 9.804, 24.492], [8.807, 0.453, 24.079], [0.124, 9.282, 19.162], [5.302, 4.235, 22.696], [0.056, 4.568, 24.5], [7.057, 8.374, 22.958], [3.63, 4.215, 19.136], [0.054, 7.007, 24.426], [5.3, 6.962, 22.48], [8.812, 5.275, 18.889], [8.811, 6.69, 20.402], [5.312, 9.492, 22.676], [1.807, 6.967, 22.475], [0.403, 3.811, 17.127], [7.138, 8.12, 20.747], [7.052, 1.75, 24.463], [0.059, 9.805, 24.492], [0.056, 1.749, 24.453], [8.732, 1.391, 20.274], [3.558, 8.375, 22.955], [7.052, 7.008, 24.434], [7.004, 4.233, 19.147], [3.529, 8.118, 20.869], [8.714, 2.775, 18.811], [4.927, 0.878, 15.672], [8.798, 6.964, 22.476], [7.061, 9.804, 24.497], [7.287, 6.538, 15.204], [5.234, 5.453, 18.85], [8.984, 8.039, 18.919], [1.806, 5.716, 24.064], [7.012, 5.593, 20.626], [7.052, 3.121, 22.989], [-0.006, 0.29, 20.613], [7.276, 9.125, 18.838], [8.804, 5.715, 24.066], [1.896, 8.013, 18.929], [0.389, 7.995, 16.801], [5.309, 0.453, 24.08], [1.81, 1.711, 22.5], [-0.02, 4.181, 19.216], [8.807, 9.492, 22.674], [1.81, 0.453, 24.078], [5.025, 6.539, 16.232], [3.44, 9.337, 19.211], [1.761, 1.378, 20.386], [3.036, 3.746, 17.026], [0.032, 5.588, 20.71], [9.699, 10.212, 15.136], [9.189, 1.815, 16.432], [1.722, 2.964, 17.127], [6.561, 10.07, 17.064], [5.108, 10.491, 16.85], [0.856, 8.404, 14.36], [0.071, 2.821, 20.764], [0.409, 10.252, 12.926], [3.601, 5.614, 20.668], [6.829, 4.829, 16.964], [7.544, 6.484, 12.8], [1.027, 7.408, 15.624], [2.59, 7.264, 15.682], [1.515, 1.805, 16.211], [6.556, 6.271, 16.61], [4.682, 2.676, 13.831], [8.976, 10.532, 18.605], [4.53, 0.456, 18.2], [6.875, 10.261, 10.504], [10.203, 9.42, 14.015], [4.174, 9.128, 16.676], [5.268, 8.422, 19.053], [3.836, 5.736, 11.383], [7.57, 5.502, 14.03]]}, "run_times": ["melt and quench of 2 cells with the learned potential PET-MAD, 64 runs (169 atoms): 2,009 to 7,471 s each on 4 vCPUs (AMD EPYC, Intel Xeon).", "r²SCAN relaxation, 128 runs (169 atoms): 152 to 1,384 s each on 16 vCPUs (AMD EPYC, Intel Xeon).", "HSE06 single point, 4 runs (169 atoms): 619 to 763 s each on 16 vCPUs (AMD EPYC)."]}